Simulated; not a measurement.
{"formula": "Rb3NaW2O8", "space_group": "P-3m1", "property": "point defect", "of": {"defect": "Rb vacancy", "site": ["Rb", "2d", "1/3", "2/3", 0.3422]}, "method": {"name": "r²SCAN supercell at one k-point, searched from several starting structures in PBEsol, corrected for its size, and set against HSE06's band edges", "program": "VASP 6.6.1, with our DFT code for the band edges and the permittivity, and pydefect 0.10.1 for the correction"}, "notes": ["Charges from +1 to −1 were calculated, in a supercell of 56 atoms whose images lie 10.0 Å apart. There, at one mean-value k-point, away from Γ, VASP relaxed nine defect structures with PBEsol, and then, with r²SCAN, the best at each charge that the defect held. A relaxation stops, often at its first step in the second functional, once it is predicted to gain under 4 meV more in the first or 8 meV in the second, and that gain is counted. One that runs out of steps may have up to 50 meV left. The size correction (after Kumagai and Oba) uses a static permittivity of 5.4 to 10.0 by axis. Of two sites it is on the one that is lowest at a charge of −1, by 0.55 eV in PBEsol. Its other charges were started only there, and on another site its levels may differ.", "The remaining notes are on the crystal's structure and ground state.", "In a wide-gap oxide of Ti, V, Nb, Ta, Mo or W, the gap in r²SCAN is typically 0 to 15% below the measured edge of absorption, by our tests."], "caution": "Some of these results are doubtful; see the notes after them.", "structure": {"cell": {"a": 6.148, "c": 7.902}, "sites": [["Rb", "1a", 0, 0, 0], ["Rb", "2d", "1/3", "2/3", 0.3422], ["Na", "1b", 0, 0, 0.5], ["W", "2d", "1/3", "2/3", 0.7778], ["O", "2d", "1/3", "2/3", 0.0018], ["O", "6i", 0.1771, 0.8229, 0.6958]], "relaxed_in": "r²SCAN", "starting_structure": "a calculated one from the Materials Project"}, "values": {"stable_charges": null, "transition_levels": null, "formation_energy_with_fermi_level_at_valence_band_top_eV": null, "formation_energy_with_fermi_level_in_mid_gap_eV": null}, "ground_state": {"method": "r²SCAN", "program": "our DFT code", "energy_above_hull_meV_per_atom": 1, "magnetic_order": "none"}, "notes_on_the_results": {"notes": ["The band edges are HSE06's, by our DFT code, 6.5 eV apart. Aligned by the mean electrostatic potential, HSE06's valence-band top lies 0.71 eV below r²SCAN's, and its conduction-band bottom 0.17 eV above r²SCAN's, whose gap is 5.61 eV with the supercell's settings. These values leave out spin–orbit coupling, which hardly changes the ground state's gap. Unless it is said below, a deep level stays put while those edges move, so its depth changes by that edge's shift.", "The defect's levels aren't settled, since at a charge of +1 the whole cell rearranged. Started from the same rearrangement, the perfect supercell gains nothing that matters in PBEsol, so the rearrangement is the defect's own, and reaches too far for this cell.", "The study goes on without counting those runs of the defect, so none of the numbers below is settled. As the Fermi level rises through the gap, the defect's charge goes from 0 to −1. (0/−1) lies 1.37 eV above the valence-band top and 5.12 eV below the conduction-band bottom: its hole traps itself on and around one O (one with 1 Rb and 1 W neighbours). That comes from the closed shell's own orbital, counted from the band edge, which avoids the self-interaction that spreads such a carrier. This level moves with that edge, so HSE06's shift is no part of its depth.", "At a charge of −1, its 10 nearest O (at first 2.69 to 3.25 Å away) move about 0.1 Å outwards. At a charge of 0 the defect has the trapped hole. 49% of its orbital is on one O, with 38% on another O nearby. The first O's bond to W, of 1.78 Å, lengthens by 0.04 Å, and its bond to Rb, of 2.69 Å, lengthens by 0.14 Å. The angle between those two bonds closes from 179° to 171°.", "Formation energy, not settled: 0.39 eV with the Fermi level in mid-gap (2.26 eV at the valence-band top and −2.86 eV at the conduction-band bottom), under the conditions of growth that favour the defect most, with a chemical potential, counted from the element at 0 K, of −2.86 eV for Rb, in equilibrium with O₂ gas at 1000 K and 1 bar, solid Rb₂WO₄ from the Materials Project and solid Rb₂W₂O₇ from the Materials Project. Under the conditions that favour it least, it costs 1.91 eV more. Where the energy is below zero, the defect would form until it had moved the Fermi level. These energies put the crystal 1 meV per atom above its competing phases of other formulas, which is within the functional's error, so it is taken as level with them, which narrows the chemical potentials' range or fixes them.", "At a charge of 0 the defect can capture an electron from the conduction-band bottom, which frees 5.12 eV. Its luminescence isn't settled, since its levels aren't, so these numbers are only for information. The atoms then move, by 4.4 amu^½ Å in mass-weighted distance, and give 0.90 eV to phonons, so the emission peaks at 4.23 eV. Of that relaxation, 0.46 eV is the correction for the cell's size, mostly for the ions' polarisation beyond it. The motion and its forces are only those within the cell. By the forces that set off that motion, the phonons' mean energy is 51 meV, and so the Huang–Rhys factor is 18. That makes the band 0.50 eV wide at half its height in the cold, and 0.58 eV at 300 K. The two states' parabolas cross 5.0 eV up, which is the classical barrier to capture without light. Any error in HSE06's gap passes into these energies.", "At a charge of +1 at least one starting structure didn't settle, or rearranged the whole cell, and is left out.", "These further numbers aren't settled. A state at a charge of +1 isn't counted, since the whole cell rearranged. If it is counted, then by r²SCAN's own states, at +1, 0 and −1, without the trapped one, (+1/−1) lies 1.23 eV above the valence-band top."], "on_the_method": {"known_error": "This sort of defect wasn't checked systematically, but donors' levels deeper than 0.1 eV were 0.4 eV from measured ones on average, and anion vacancies' 0.6 eV; formation energies were 0.5 eV off for Schottky and Frenkel pairs, nearly all in halides, and a like calculation of neutral oxygen vacancies was 0.8 eV off."}}, "run_times": {"this_property": ["Our DFT code, HSE06 single point with band energies (14 atoms, 18 k-points, bands at 1 k-point): 23 s on 16 vCPUs (AMD EPYC).", "Our DFT code, r²SCAN single point with band energies (14 atoms, 100 k-points, bands at 4 k-points): 8 s on 4 vCPUs (AMD EPYC).", "Our DFT code, r²SCAN DFPT Γ-point phonons, permittivity and Born charges with their ground state (14 atoms, 36 k-points, further k-points of its own for the field's response): 21 s on 16 vCPUs (AMD EPYC).", "pydefect, finite-size charge corrections, 18 runs: 2 to 4 s each on 4 vCPUs, summing to 40 s.", "Its runs, timed or not, include those on the perfect crystal, and any on an element, but not those behind its hull of competing phases."]}}